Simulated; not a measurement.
{"formula": "Na2MnGe2Se6", "space_group": "I4/mcm", "property": "the paramagnet's gap, local moment and mass enhancement, from its frontier d bands alone", "method": {"name": "DMFT on the frontier bands, starting from the crystal as relaxed in r²SCAN+rVV10", "program": "w2dynamics 1.1.5; Quantum ESPRESSO 7.5; our DFT code; TRIQS 4.0.2", "settings": {"bands": "r2scan", "kelvin": 600}, "run_in": "r²SCAN+DMFT on the frontier bands at 600 K", "by_quantity": ["band gap: r²SCAN+DMFT on the frontier bands at 600 K, paramagnetic"], "in_general": "Dynamical mean-field theory, by quantum Monte Carlo without magnetic order, on only the r²SCAN d bands at the Fermi level, which must stand apart. U and J come from the constrained RPA, raised by 15% (PBEsol's by 30%) where only some d orbitals count. Only density–density terms are kept. Correlations between atoms, spin–orbit coupling and other bands, which may narrow a gap, are left out. Quantum ESPRESSO gives the bands, our DFT code U and J, w2dynamics the impurity's solution, and TRIQS the lattice sums. Our own scripts choose the bands, run the loop, fit the self-energy, and derive gaps, masses and γ.", "caveats": ["Whether and by how much the calculated U and J are raised was chosen here to suit measured gaps and heat capacities, perhaps including this crystal's."]}, "caution": "Some of these results are doubtful; see the notes after them.", "structure": {"cell": {"a": 7.745, "c": 18.98}, "sites": [["Na", "8f", 0, 0, 0.1116], ["Mn", "4b", 0, 0.5, 0.25], ["Ge", "8g", 0, 0.5, 0.0848], ["Se", "8h", 0.1639, 0.6639, 0], ["Se", "16l", 0.1712, 0.6712, 0.3411]], "relaxed_in": "r²SCAN+rVV10", "starting_structure": "a measured one from the Crystallography Open Database"}, "values": {"paramagnet's_state_by_DMFT_on_the_frontier_bands_(insulator_semimetal_bad_metal_damped_metal_or_Fermi_liquid)": "insulator", "paramagnet's_gap_by_DMFT_on_the_frontier_bands_in_eV": 2.3, "gap_clear_of_the_other_bands_in_DMFT_on_the_frontier_bands": false, "mass_enhancement_by_DMFT_on_the_frontier_bands": null, "electronic_heat_capacity_coefficient_γ_by_DMFT_on_the_frontier_bands_per_formula_unit_in_mJ/(mol_K²)": null, "paramagnet's_lasting_local_moment_along_one_axis_by_DMFT_on_the_frontier_bands_in_μB": 5.0, "instantaneous_local_moment_along_one_axis_by_DMFT_on_the_frontier_bands_in_μB": 4.99}, "notes_on_the_results": {"notes": ["DMFT of the paramagnet at 600 K, by w2dynamics and TRIQS on Mn's d bands alone, which in Quantum ESPRESSO's r²SCAN (with PBEsol's pseudopotentials, remade without their model core charges) without spin are 1.44 eV wide and hold 5 electrons in five orbitals on each Mn. The constrained RPA, by our DFT code, gives U = 2.2 and J = 0.34 eV. They aren't raised where all five orbitals count, so a like crystal in which fewer count is treated as more strongly correlated. Our DFT code gives the width as 1.71 eV, but the results rest on Quantum ESPRESSO's. Without spin, r²SCAN split the d orbitals of the high-spin salts Li₆MnCl₈, MnPS₃ and CoCl₂ about twice as far as PBEsol did. With five electrons that lowers the cost of moving one, and can give a false low spin.", "The paramagnet is an insulator, with a gap of 2.3 eV, where the bands have none. That counts these bands alone. In r²SCAN the nearest others lie 1.7 eV below the Fermi level and 0.5 eV above it, so some may fall within the gap and narrow it.", "The number of electrons on each Mn fluctuates by ±0.10. Electrons in each orbital, lowest level first (x lies along a, and z at right angles to a and b): dz² 1.00; dx²−y² 1.00; dxy 1.00; dxz and dyz 1.00 × 2. The bands have 1.96, 1.98, 0.72 and 0.17. Every orbital exchanges electrons with the neighbours too seldom to be sampled, and takes the free ion's self-energy (Hubbard-I).", "Its moment is 4.99 μB at any instant, as a root mean square along one axis, and 4.99 μB of that lasts rather than being screened. The states peak at roughly −2.4, −1.3, +1.2 and +2.3 eV from the middle of the gap."], "on_the_method": {"caveats": ["The paramagnet is an insulator, with a gap of 2.3 eV, where the bands have none. That counts these bands alone."]}}, "run_times": {"this_calculation": ["Quantum ESPRESSO, r²SCAN ground state and orbital-projected bands (22 atoms): 40 min on 16 vCPUs (AMD EPYC)."]}}